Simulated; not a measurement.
{"formula": "Y2Ir4CuGa3", "space_group": "P-4m2", "property": "optical response and colour of a metal", "method": {"name": "r²SCAN", "program": "dft", "known_error": "In our tests on 21 metals, its reflectance near 633 nm missed the measured one by 4 percentage points in the median, but by 19 to 28 in copper, TiN and AuAl₂, and in an earlier test by 38 in VN."}, "notes": ["The spectrum is that of independent particles, without local fields or spin–orbit coupling. The free electrons' damping isn't calculated, but taken as 0.1 eV. The transitions between bands are smeared by 0.1 eV, and their lifetimes, which would smooth peaks and dips, are left out.", "A reflectance is a flat surface's at normal incidence, and the colour is that of its mirror reflection in daylight. They and ε are means over polarisations. The film is free-standing and has that mean ε, and the sunlight is AM1.5G. The sphere is far smaller than the wavelength, and a value for a range is a mean over photon energy.", "The lowest plasmon is taken as the first energy at which ε₁ rises through zero with an ε₂ under 2, or under 5 if that zero is sharp. The strongest peak of energy loss can lie far higher. Over 8 eV ε₁ often grazes zero, so the plasmon can be many eV wide, and another zero could have counted. Its energy hasn't been tested against measurement."], "structure": {"cell": {"a": 4.085, "c": 10.51}, "sites": [["Y", "2g", 0, 0.5, 0.2493], ["Ir", "1a", 0, 0, 0], ["Ir", "1b", 0.5, 0.5, 0], ["Ir", "2g", 0, 0.5, 0.6378], ["Cu", "1c", 0.5, 0.5, 0.5], ["Ga", "1d", 0, 0, 0.5], ["Ga", "2g", 0, 0.5, 0.8682]], "relaxed_in": "r²SCAN", "starting_structure": "a calculated one from the Alexandria database"}, "values": {"unscreened_plasma_energy_of_free_electrons_eV": 3.76, "least_unscreened_plasma_energy_over_polarisations_eV": 2.34, "polarisation_of_plasmon_and_onset": "across c", "lowest_plasmon_eV": 15.58, "interband_onset_eV": null, "reflectance_percent": {"450 nm": 52, "550 nm": 55, "633 nm": 56, "650 nm": 57}, "permittivity_at_633_nm": {"ε1": -1.7, "ε2": 21}, "interband_ε2": {"0.5 eV": 52, "0.75 eV": 41, "1 eV": 37, "1.25 eV": 32, "1.5 eV": 26, "2 eV": 21, "3 eV": 15, "5 eV": 6.4}, "plasmonic_quality_−ε1/ε2_at_633_nm": 0.08, "colour_CIELAB": {"L*": 79, "a*": 0, "b*": 2, "C*": 2}, "sunlight_absorbed_by_an_opaque_piece_percent": 41, "daylight_through_a_10_nm_film_percent": 22, "width_of_hyperbolic_range_eV": 0.0, "absorption_of_a_small_sphere_in_water_um2_per_um3": {"400 to 700 nm": 15, "700 to 1350 nm": 4.8}, "mean_interband_ε2_from_800_to_2500_nm": 37}, "ground_state": {"method": "r²SCAN", "program": "dft", "energy_above_hull_meV_per_atom": 62, "magnetic_order": "none"}, "notes_on_the_results": {"notes": ["The free electrons' plasma energy is 3.76 eV (4.3 across c and 2.3 along c). The plasmon is given for light polarised across c, where the crystal conducts best. That polarisation's ε₁ first rises through zero at 4.96 eV, but with an ε₂ of 6.3 that is too damped to count as a plasmon. The lowest zero that is sharp, or has little loss, is the plasmon at 15.58 eV.", "For light polarised across c, the ε₂ of the transitions between bands is already over 1 at 0.3 eV, the lowest energy that is looked at, so no onset is given. A clear window, in which it stays under 1 just above the plasmon, is looked for only where the plasmon lies under 5 eV.", "At 633 nm, by axis, ε is −2.9 + 20i across c and 0.59 + 24i along c.", "The absorption of a small sphere of it in water has no strong, clear peak between 0.5 and 5 eV, but rises to 64 μm² per μm³ by 5 eV. The sphere's plasmon needs ε₁ near −3.5 and a small ε₂.", "From 0.3 eV, the lowest energy that is looked at, to 1.21 eV, ε₁ is negative for one polarisation and positive for another, and that is the widest of several such stretches. But to count as hyperbolic it has to be larger in size than ε₂ in both, and no such range is 0.05 eV wide. Within that stretch it comes nearest at 0.63 eV, where ε is −27 + 50i across c and 16 + 57i along c."]}, "run_times": {"this_property": ["r²SCAN single point with independent-particle optics (10 atoms, 324 k-points, 162-point k-mesh for the optics, 161 bands, k·p interpolation between the k-points): 2.1 min on 4 vCPUs (AMD EPYC)."]}}